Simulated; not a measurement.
{"formula": "Zr6RuN4", "space_group": "Cmcm", "property": "electric field gradients and quadrupole couplings", "method": {"name": "r²SCAN", "program": "dft", "known_error": "In our tests on 74 crystals, 83 quadrupole couplings of various elements lay typically 10% from the measured ones, and within 25% four times in five, though small ones can be far off."}, "notes": ["The gradients are for atoms at rest. Vzz is the tensor's principal value of largest size. A coupling is the size of eQVzz/h, for the isotope's tabulated quadrupole moment Q (Stone, IAEA, INDC(NDS)-0833, 2021). A site's number counts its element's sites in the structure's order."], "caution": "Some of these results are doubtful; see the notes after them.", "structure": {"cell": {"a": 3.275, "b": 11.057, "c": 17.297}, "sites": [["Zr", "4a", 0, 0, 0], ["Zr", "4c", 0, 0.1539, 0.25], ["Zr", "8f", 0, 0.2753, 0.5804], ["Zr", "8f", 0, 0.4579, 0.1518], ["Ru", "4c", 0, 0.8365, 0.25], ["N", "8f", 0, 0.0945, 0.1193], ["N", "8f", 0, 0.3607, 0.0381]], "relaxed_in": "r²SCAN", "starting_structure": "a calculated one from the Alexandria database"}, "values": {"sites": {"Zr1": {"Vzz_1e21_V_per_m2": -3.48, "asymmetry": 0.15, "isotope": "91Zr", "quadrupole_coupling_size_MHz": 14.8, "highest_NQR_line_MHz": 4.43}, "Zr2": {"Vzz_1e21_V_per_m2": 3.54, "asymmetry": 0.03, "isotope": "91Zr", "quadrupole_coupling_size_MHz": 15.1, "highest_NQR_line_MHz": 4.51}, "Zr3": {"Vzz_1e21_V_per_m2": -1.72, "asymmetry": 0.07, "isotope": "91Zr", "quadrupole_coupling_size_MHz": 7.33, "highest_NQR_line_MHz": 2.2}, "Zr4": {"Vzz_1e21_V_per_m2": 3.24, "asymmetry": 0.59, "isotope": "91Zr", "quadrupole_coupling_size_MHz": 13.8, "highest_NQR_line_MHz": 3.91}, "Ru": {"Vzz_1e21_V_per_m2": -11.0, "asymmetry": 0.7, "isotope": "101Ru", "quadrupole_coupling_size_MHz": 122, "highest_NQR_line_MHz": 34.0}, "N1": {"Vzz_1e21_V_per_m2": -0.43, "asymmetry": 0.28, "Vzz_axis": "at 46° to its shortest bond (to Zr)", "isotope": "14N", "quadrupole_coupling_size_MHz": 0.213, "highest_NQR_line_MHz": 0.174}, "N2": {"Vzz_1e21_V_per_m2": -0.45, "asymmetry": 0.15, "Vzz_axis": "towards a neighbouring Zr", "isotope": "14N", "quadrupole_coupling_size_MHz": 0.224, "highest_NQR_line_MHz": 0.176}}}, "ground_state": {"method": "r²SCAN", "program": "dft", "energy_above_hull_meV_per_atom": 35, "magnetic_order": "none"}, "notes_on_the_results": {"notes": ["By Löwdin's projections, N1's p orbital along the axis of Vzz holds 1.42 electrons, and the two across it 1.41 each on average; N2's p orbital along the axis of Vzz holds 1.41 electrons, and the two across it 1.41 each on average. These counts move charge from anions to cations, so they compare only between sites with like neighbours, and to about 0.03 electron. In our tests an imbalance of under 0.2 electron followed the gradient poorly.", "At Zr1, Zr2, Zr3, Zr4 and Ru, a coarser mesh of k-points may change the gradient by up to a quarter, or by 0.04 × 10²¹ V/m² where it is small."]}, "run_times": {"this_property": ["r²SCAN single point with electric field gradients, 2 runs (22 atoms): 17 s (300 k-points) and 29 s (588 k-points) on 16 vCPUs (AMD EPYC).", "r²SCAN single point (22 atoms, 300 k-points): 31 s on 16 vCPUs (AMD EPYC).", "Together these used 21 vCPU-minutes."]}}